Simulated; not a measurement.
{"formula": "MgVO3", "space_group": "Cmcm", "property": "phonon spectrum", "method": {"name": "harmonic phonons by finite displacements in r²SCAN+U", "program": "The DFT code for the forces and phonopy 4.13 for the interpolation, with our own scripts for the force constants and sums", "known_error": "In our tests of r²SCAN on magnetic insulators, mostly with a U, the highest optical frequency at Γ, without any longitudinal shift, was typically 1% from the measured one and at worst 35% (17 crystals), and the entropy, which lacks the spins' part, up to 22% too low (4)."}, "notes": ["The force constants are from frozen waves at 8 distinct wavevectors, on a superlattice that is at least 10 Å across.", "Its magnetic state has less symmetry than its space group, as has any distortion that comes with it, which can split modes, and where it makes two kinds of one named point, the softer is listed.", "The LO–TO splitting is from Born charges and ε∞ found by perturbation theory with PBEsol+U, on the crystal as relaxed in PBEsol+U, with a U of 2.4 eV on V, so the longitudinal modes and the highest frequency are less sure than the rest.", "The optical frequencies at Γ are without the shift of the longitudinal modes.", "The sums over the modes are given whether or not the crystal survives to each temperature, and leave out anharmonicity, thermal expansion and the spins' part.", "An instability between the calculated wavevectors could be missed, as could a weak one to a uniform strain.", "The Debye temperature is that of a Debye spectrum with the same mean frequency, and can lie far from the usual one, which rests on the sound waves.", "The dispersion's lines are in the reciprocal axes of the conventional cell, and run from Γ up to the wave that doubles the primitive cell. A point with * is interpolated, which is least sure for the lowest branches, and can make a real mode imaginary. At ζ = 0 the longitudinal modes have their shift for that direction. The moments make some equivalent directions unlike. Each line is only one of those, and its indices don't say which.", "Wavevectors q are in the reciprocal axes of the conventional cell. After ≡ comes the shortest equivalent one.", "The remaining notes are on the crystal's structure and ground state.", "r²SCAN+U can choose the wrong magnetic order, or give one to a crystal that really has none.", "A U can give moments to a compound with one d electron that really has none, as it does the metal SrVO₃, and VO₂, whose ions really pair."], "caution": "The crystal's structure or ground state is in some doubt; see the notes after the results.", "structure": {"cell": {"a": 5.258, "b": 10.106, "c": 5.228}, "sites": [["Mg", "4c", 0, 0.0744, 0.25], ["V", "4c", 0, 0.4294, 0.25], ["O", "4c", 0, 0.2662, 0.25], ["O", "8e", 0.2623, 0, 0]], "relaxed_in": "r²SCAN+U (U = 1 eV on V)", "starting_structure": "a calculated one from the Materials Project"}, "values": {"has_imaginary_modes": false, "highest_frequency_cm-1": 1071, "optical_frequencies_at_gamma_cm-1": [93, 160, 194, 198, 242, 273, 279, 302, 327, 334, 351, 370, 409, 410, 415, 440, 456, 474, 481, 527, 591, 610, 643, 679, 703, 960, 993], "highest_longitudinal_frequency_at_gamma_cm-1": 1071, "frequencies_at_zone_boundary_cm-1": {"q = (1, 0, 0) ≡ (0, 1, 0)": [57, 61, 99, 137, 173, 201, 201, 269, 273, 273, 305, 311, 331, 333, 360, 367, 413, 416, 434, 455, 467, 525, 527, 595, 610, 642, 696, 709, 999, 1071], "q = (0, 0, 1/2)": [73, 73, 93, 93, 186, 186, 231, 231, 303, 303, 336, 336, 338, 338, 367, 367, 418, 418, 452, 452, 517, 517, 543, 543, 654, 654, 724, 724, 974, 974], "q = (1/2, 1/2, 0)": [79, 106, 118, 137, 181, 197, 204, 216, 274, 314, 318, 319, 353, 353, 374, 391, 404, 430, 455, 482, 487, 504, 533, 558, 622, 664, 686, 710, 985, 1008], "q = (1/2, 1/2, 1/2)": [84, 84, 145, 145, 210, 210, 248, 248, 269, 269, 287, 287, 386, 386, 391, 391, 405, 405, 455, 455, 549, 549, 586, 586, 630, 630, 659, 659, 984, 984], "q = (1, 0, 1/2) ≡ (0, 1, 1/2)": [126, 126, 130, 130, 211, 211, 220, 220, 280, 280, 329, 329, 342, 342, 367, 367, 371, 371, 480, 480, 519, 519, 543, 543, 669, 669, 680, 680, 1002, 1002]}, "dispersion_cm-1": {"(ζ, 0, 0)": {"ζ = 0": [0, 0, 0, 93, 160, 194, 205, 242, 273, 279, 302, 327, 334, 351, 370, 409, 415, 440, 456, 464, 474, 481, 527, 610, 643, 679, 703, 716, 960, 993], "ζ = 1/2*": [68, 91, 130, 153, 168, 184, 207, 233, 291, 293, 319, 322, 347, 354, 373, 378, 429, 430, 438, 487, 495, 504, 533, 558, 623, 651, 695, 721, 972, 1011], "ζ = 1": [57, 61, 99, 137, 173, 201, 201, 269, 273, 273, 305, 311, 331, 333, 360, 367, 413, 416, 434, 455, 467, 525, 527, 595, 610, 642, 696, 709, 999, 1071]}, "(0, ζ, 0)": {"ζ = 0": [0, 0, 0, 93, 160, 194, 198, 242, 273, 279, 302, 327, 334, 351, 370, 410, 415, 431, 440, 456, 474, 504, 527, 591, 610, 643, 679, 709, 993, 1071], "ζ = 1/2*": [39, 39, 122, 124, 130, 183, 190, 251, 273, 292, 295, 329, 333, 355, 368, 386, 414, 414, 433, 456, 471, 517, 527, 592, 611, 642, 688, 709, 996, 1071], "ζ = 1": [57, 61, 99, 137, 173, 201, 201, 269, 273, 273, 305, 311, 331, 333, 360, 367, 413, 416, 434, 455, 467, 525, 527, 595, 610, 642, 696, 709, 999, 1071]}, "(0, 0, ζ)": {"ζ = 0": [0, 0, 0, 93, 167, 194, 198, 242, 273, 280, 302, 327, 334, 351, 370, 409, 410, 415, 440, 456, 474, 481, 591, 610, 643, 679, 703, 717, 960, 993], "ζ = 1/4*": [41, 42, 89, 117, 175, 192, 203, 225, 282, 301, 307, 324, 328, 364, 376, 394, 396, 441, 447, 458, 476, 482, 572, 591, 644, 670, 713, 722, 963, 987], "ζ = 1/2": [73, 73, 93, 93, 186, 186, 231, 231, 303, 303, 336, 336, 338, 338, 367, 367, 418, 418, 452, 452, 517, 517, 543, 543, 654, 654, 724, 724, 974, 974]}}, "density_of_states": {"bin_width_cm-1": 100, "percent_of_modes": [5, 14, 15, 20, 16, 10, 12, 2, 0, 5, 2]}, "mean_frequency_cm-1": 415, "mean_frequency_by_element_cm-1": {"Mg": 344, "V": 382, "O": 450}, "debye_temperature_of_the_mean_frequency_K": 797, "widest_gap_cm-1": 235, "branch_groups": [{"branches": 28, "range_cm-1": [0, 725], "kinetic_energy_percent": {"O": 59, "Mg": 21, "V": 20}}, {"branches": 2, "range_cm-1": [960, 1071], "kinetic_energy_percent": {"O": 79, "V": 20}}], "zero_point_energy_meV_per_atom": 77.2, "vibrational_free_energy_meV_per_atom": {"50 K": 77, "100 K": 76, "200 K": 69, "298 K": 55, "600 K": -20, "1000 K": -175}, "vibrational_entropy_J_per_K_mol_atoms": {"50 K": 0.9, "100 K": 3.5, "200 K": 10.2, "298 K": 16.5, "600 K": 30.8, "1000 K": 42.8}, "isochoric_heat_capacity_J_per_K_mol_atoms": {"50 K": 2.0, "100 K": 6.1, "200 K": 13.5, "298 K": 17.8, "600 K": 22.6, "1000 K": 24.0}, "isochoric_specific_heat_at_298_K_J_per_g_K": 0.722, "mean_on_site_force_constant_N_per_m": {"Mg": 189, "V": 606, "O": 251}, "rms_displacement_along_one_axis_at_298_K_Å": {"Mg": 0.081, "V": 0.073, "O": 0.103}, "rms_displacement_along_one_axis_at_0_K_Å": {"Mg": 0.05, "V": 0.038, "O": 0.061}, "rms_displacement_by_axis_at_298_K_Å": {"Mg": {"a": 0.077, "b": 0.085, "c": 0.079}, "V": {"a": 0.071, "b": 0.079, "c": 0.069}, "O": {"a": 0.104, "b": 0.101, "c": 0.104}}}, "ground_state": {"method": "r²SCAN+U", "program": "dft", "energy_above_hull_meV_per_atom": 0, "magnetic_order": "antiferromagnetic", "kind_of_order_is_decided_in_this_method": false}, "notes_on_the_results": {"notes": ["The zone's boundary is listed only where a wave doubles the cell. The softest mode there has 46% of its kinetic energy on V, 37% on O and 17% on Mg, and moves the atoms mostly along c.", "The forces are those of its calculated antiferromagnetic order at 0 K.", "The remaining notes are on the crystal's structure and ground state.", "The magnetic order is undecided, since the lowest states are too close to rank with confidence.", "The gap depends on the order: in r²SCAN+U and on the same k-points, another state, with a net moment of 1.0 μB per formula unit, has a gap that is 0.14 eV narrower."]}, "run_times": {"this_property": ["r²SCAN+U single point, 80 runs (spin-polarised): from 11 s (20 atoms, 64 k-points) to 55 s (40 atoms, 32 k-points) on 16 vCPUs (AMD EPYC), summing to 36 min.", "PBEsol+U single point, 4 runs (20 atoms, spin-polarised): from 9 s to 14 s (both of those: 36 k-points) on 4 vCPUs (AMD EPYC), summing to 42 s.", "PBEsol+U single point (20 atoms, 150 k-points, spin-polarised): 16 s on 16 vCPUs (AMD EPYC).", "PBEsol+U search for the lowest filling of the orbitals, 2 runs (20 atoms, 8 k-points, spin-polarised, light settings): 5 to 6 s each on 4 vCPUs (AMD EPYC).", "PBEsol+U relaxation (20 atoms, 36 k-points, spin-polarised, 5 steps): 8 s on 16 vCPUs (AMD EPYC).", "PBEsol+U single point with band energies, 2 runs (20 atoms, 150 k-points, spin-polarised): 14 s (bands at 34 k-points) and 30 s (bands at 91 k-points) on 16 vCPUs (AMD EPYC).", "PBEsol+U DFPT permittivity and Born charges with their ground state (20 atoms, 60 k-points, 144-point k-mesh for the field's response in a reduced basis, spin-polarised): 3.2 min on 16 vCPUs (AMD EPYC).", "phonopy, phonon spectrum and thermal properties from given force constants (10 atoms): 3 s on 4 vCPUs (AMD EPYC).", "phonopy, phonon density of states from given force constants (10 atoms): 2 s on 4 vCPUs (AMD EPYC).", "phonopy, phonon dispersion from given force constants (10 atoms): 2 s on 4 vCPUs (AMD EPYC).", "Together these used 11 vCPU-hours."]}}